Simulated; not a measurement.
{"formula": "La4RhZn", "space_group": "F-43m", "property": "orbital make-up of the electronic states", "method": {"name": "r²SCAN, with Löwdin's projections of the states", "program": "our DFT code", "known_error": "In our tests on 61 crystals, our DFT code and VASP agreed within 0.05 eV on a centre and 1 point on a share nine times in ten, but another choice of orbitals often changes a share by 10 to 60% of itself, and typically moves a centre by 0.1 eV, or by 0.3 for an early metal's d and 0.7 for a metal's p."}, "notes": ["Our DFT code projects the states on free atoms' orbitals, made orthogonal by Löwdin's method, and our own script averages over energy, so counts and shares are approximate.", "A shell's centre is the mean energy of the middle 80% of its filled states, over all its element's atoms, and its marks are the means around their 10% and 90% points. Its count includes its share of the bonds, so a formally empty shell has one too.", "In our tests against measurement (in arXiv:1505.05245 and arXiv:2007.11150), r²SCAN put the d states of Zn and Cd 1.6 to 3.2 eV too high.", "Energies are from the Fermi level, and states are counted down to −12 eV, or −17 for La 5d and Zn 3d. A shell may have gaps between its marks, so its centre is a mean and needn't be a level. Weight in a distant band can pull a mark far out, and the centre too.", "Densities of states are of both spins, and are converged to about 5%, except beside narrow peaks and in dips. Those at the Fermi level are averaged over about 0.1 eV, so beside a steep edge they take in its tail.", "The rest of the states lies in shells that aren't named, such as most elements' outer s, or in no orbital, as between the atoms. Most metals' empty p shells aren't projected on, so their neighbours' counts and shares take in part of that weight.", "The d shell of La is wide enough to take in part of the neighbours' states, so its weight in the filled states and at the Fermi level can be too high.", "The f shell of La is empty in the free atom, so its count is mixed in from other states, and its weight in the filled states and at the Fermi level depends much on the projection."], "values": {"filled_shells": {"La 5d": {"electrons_per_atom": 2.3, "centre_eV": -1.44, "lower_mark_eV": -3.3, "upper_mark_eV": -0.3}, "La 4f": {"electrons_per_atom": 0.1, "centre_eV": -1.45, "lower_mark_eV": -3.0, "upper_mark_eV": -0.2}, "Rh 4d": {"electrons_per_atom": 8.3, "centre_eV": -2.77, "lower_mark_eV": -3.2, "upper_mark_eV": -2.1}, "Zn 3d": {"electrons_per_atom": 10.0, "centre_eV": -6.9, "lower_mark_eV": -7.1, "upper_mark_eV": -6.8}}, "states_at_the_fermi_level_per_eV_per_atom": 0.76, "mean_states_per_eV_per_atom_in_ranges_from_the_fermi_level": {"−1.5 to 0 eV": 0.92, "−0.3 to 0 eV": 0.87, "0 to 0.3 eV": 0.89, "0 to 1.5 eV": 1.4}, "shares_at_the_fermi_level_percent": {"La 5d": 73, "La 4f": 7, "Rh 4d": 5, "the rest": 15}, "states_at_the_fermi_level_per_eV_per_atom_of_its_element": {"La 5d": 0.84, "La 4f": 0.08, "Rh 4d": 0.21, "Zn 3d": 0.007}}, "structure": {"cell": {"a": 14.08}, "sites": [["La", "16e", 0.1003, 0.1003, 0.1003], ["La", "24f", 0.3116, 0, 0], ["La", "24g", 0.5563, 0.25, 0.25], ["Rh", "16e", 0.8911, 0.8911, 0.8911], ["Zn", "16e", 0.3252, 0.3252, 0.3252]], "relaxed_in": "r²SCAN", "starting_structure": "a calculated one from the Alexandria database"}, "ground_state": {"method": "r²SCAN", "program": "our DFT code", "energy_above_hull_meV_per_atom": 19, "magnetic_order": "none"}, "notes_on_the_results": {"notes": ["Within 1.5 eV of the Fermi level the density of states, per eV and atom and averaged over about 0.1 eV, is highest (2.54) at the upper end of that range. Within 1.5 eV of the Fermi level it is lowest (0.55) at the lower end of that range."]}, "run_times": {"this_property": ["Our DFT code, r²SCAN single point with density of states (24 atoms, 5×5×5 k-mesh, 8×8×8 k-mesh for the density of states): 83 s on 16 vCPUs (AMD EPYC)."]}}